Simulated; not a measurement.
{"material": "amorphous Sc₀.₉B₀.₁O₁.₅ on 4H-SiC", "family": "amorphous insulators on GaN and silicon carbide", "design": {"channel": "4H-SiC", "host": "Sc", "guest": "B", "share": 0.1, "nitrogen": 0}, "what": "one periodic stack of amorphous Sc₀.₉B₀.₁O₁.₅ and 4H-SiC(0001), with two interfaces", "formula": "Sc36B4C120H24O72Si120", "method": "Quenched from the melt with the learned potential PET-MAD, and partly relaxed in r²SCAN with the channel's inner planes held. The barriers use this stack's line-up, HSE06 edges for the channel, and dielectric-dependent PBE0 edges for the vibrating glass. The channel is two mirrored halves, whose backs are capped with hydrogen and face each other across a gap.", "check_against_measurements": {"summary": "Barriers for holes were compared with 18 photoemission values from three groups, mostly of simple oxides on GaN. A change of insulator within one group's values was 0.63 eV off, against 1.03 eV for predicting no change, but among the metal oxides alone it was hardly better than predicting no change. Barriers for electrons failed the same check (1.6 eV off, no better than no change), and oxynitrides, the interface's own dipole and the other properties are unchecked.", "properties": {"barrier for holes": {"bar": "missed, with an error in a change of 0.63 eV, where 0.5 was allowed and predicting no change gives 1.03", "least_change_taken_as_resolved": "0.65 eV"}}, "failed": {"barrier for electrons": "an error in a change of 1.63 eV, against a bar of 0.50 and 1.60 for predicting no change"}}, "known_limit": "Against 12 measured cases on GaN and SiC, ten of this method's conduction edges were within about 0.8 eV, as often high as low. MgO's was about 3 eV too low, and that of an oxide of Al and Ti 1.5 eV too high. So a change in the barrier for electrons between insulators was no better than predicting none.", "caveats": ["By our own rule, a cell is partly crystallised if its cations' strongest Bragg peak is over half a perfect crystal's. Glassy ones have 0.15 to 0.4 of it, and some lie between.", "The hybrid's gaps of these glasses can miss those of real films by about 2 eV either way. Silica's is 9.9 eV against a measured 8.9 (Afanas'ev and Stesmans, 2000), and MgO's barriers on GaN are 2.3 eV for holes and 0.1 for electrons, against a measured 1.2 and 2.8 (Supardan and colleagues, 2019)."], "quench_ps": 13.8, "partly_crystallised": false, "strongest_bragg_peak_of_the_cations": 0.256, "barriers_ev": {"electrons": 0.239, "holes": 2.674}, "r2scan_gap_at_one_k_point_ev": 2.46, "largest_force_left_ev_angstrom": 0.084, "structure_from_learned_potential": {"lattice_angstrom": [[9.228, 5.328, 0.0], [-9.228, 5.328, 0.0], [0.0, 0.0, 43.553]], "sites_fractional": [["Si", 0.9985, 0.5009, 0.6305], ["Si", 0.1656, 0.834, 0.6302], ["Si", 0.0035, 0.0013, 0.6293], ["Si", 0.1648, 0.3326, 0.6289], ["Si", 0.3332, 0.6657, 0.63], ["Si", 0.3356, 0.172, 0.6283], ["Si", 0.5003, 0.501, 0.6292], ["Si", 0.6675, 0.835, 0.6291], ["Si", 0.5008, 0.9969, 0.6322], ["Si", 0.6656, 0.3343, 0.6301], ["Si", 0.8328, 0.6666, 0.6289], ["Si", 0.8307, 0.1677, 0.6298], ["C", 0.1657, 0.6672, 0.6158], ["C", 0.3344, 0.001, 0.6165], ["C", 0.167, 0.1678, 0.6142], ["C", 0.3326, 0.4988, 0.6149], ["C", 0.4998, 0.8325, 0.6151], ["C", 0.5019, 0.3361, 0.6145], ["C", 0.6667, 0.6677, 0.6148], ["C", 0.8356, 0.0026, 0.6156], ["C", 0.6645, 0.166, 0.6157], ["C", 0.8332, 0.5001, 0.6151], ["C", 0.9999, 0.8338, 0.6148], ["C", 0.9982, 0.3343, 0.6153], ["Si", 0.1663, 0.6667, 0.572], ["Si", 0.3338, 0.9998, 0.5723], ["Si", 0.1666, 0.1669, 0.5712], ["Si", 0.3332, 0.4998, 0.5716], ["Si", 0.4998, 0.8333, 0.5719], ["Si", 0.5005, 0.3339, 0.5714], ["Si", 0.6664, 0.6668, 0.5715], ["Si", 0.8337, 0.0007, 0.5718], ["Si", 0.6659, 0.1662, 0.5721], ["Si", 0.8335, 0.4998, 0.5717], ["Si", 0.0001, 0.8334, 0.5715], ["Si", 0.9994, 0.3337, 0.5717], ["C", 0.1667, 0.5, 0.5571], ["C", 0.3333, 0.8333, 0.5571], ["C", 0.1667, 1.0, 0.5571], ["C", 0.3333, 0.3333, 0.5571], ["C", 0.5, 0.6667, 0.5571], ["C", 0.5, 0.1667, 0.5571], ["C", 0.6667, 0.5, 0.5571], ["C", 0.8333, 0.8333, 0.5571], ["C", 0.6667, 1.0, 0.5571], ["C", 0.8333, 0.3333, 0.5571], ["C", 0.0, 0.6667, 0.5571], ["C", 0.0, 0.1667, 0.5571], ["Si", 0.1667, 0.5, 0.5136], ["Si", 0.3333, 0.8333, 0.5136], ["Si", 0.1667, 1.0, 0.5136], ["Si", 0.3333, 0.3333, 0.5136], ["Si", 0.5, 0.6667, 0.5136], ["Si", 0.5, 0.1667, 0.5136], ["Si", 0.6667, 0.5, 0.5136], ["Si", 0.8333, 0.8333, 0.5136], ["Si", 0.6667, 1.0, 0.5136], ["Si", 0.8333, 0.3333, 0.5136], ["Si", 0.0, 0.6667, 0.5136], ["Si", 0.0, 0.1667, 0.5136], ["C", 0.1667, 0.6667, 0.4991], ["C", 0.3333, 0.0, 0.4991], ["C", 0.1667, 0.1667, 0.4991], ["C", 0.3333, 0.5, 0.4991], ["C", 0.5, 0.8333, 0.4991], ["C", 0.5, 0.3333, 0.4991], ["C", 0.6667, 0.6667, 0.4991], ["C", 0.8333, 0.0, 0.4991], ["C", 0.6667, 0.1667, 0.4991], ["C", 0.8333, 0.5, 0.4991], ["C", 0.0, 0.8333, 0.4991], ["C", 0.0, 0.3333, 0.4991], ["Si", 0.1667, 0.6667, 0.4558], ["Si", 0.3333, 0.0, 0.4558], ["Si", 0.1667, 0.1667, 0.4558], ["Si", 0.3333, 0.5, 0.4558], ["Si", 0.5, 0.8333, 0.4558], ["Si", 0.5, 0.3333, 0.4558], ["Si", 0.6667, 0.6667, 0.4558], ["Si", 0.8333, 0.0, 0.4558], ["Si", 0.6667, 0.1667, 0.4558], ["Si", 0.8333, 0.5, 0.4558], ["Si", 0.0, 0.8333, 0.4558], ["Si", 0.0, 0.3333, 0.4558], ["C", 1.0, 0.5, 0.4414], ["C", 0.1667, 0.8333, 0.4414], ["C", 0.0, 0.0, 0.4414], ["C", 0.1667, 0.3333, 0.4414], ["C", 0.3333, 0.6667, 0.4414], ["C", 0.3333, 0.1667, 0.4414], ["C", 0.5, 0.5, 0.4414], ["C", 0.6667, 0.8333, 0.4414], ["C", 0.5, 1.0, 0.4414], ["C", 0.6667, 0.3333, 0.4414], ["C", 0.8333, 0.6667, 0.4414], ["C", 0.8333, 0.1667, 0.4414], ["Si", 1.0, 0.5, 0.398], ["Si", 0.1667, 0.8333, 0.398], ["Si", 0.0, 0.0, 0.398], ["Si", 0.1667, 0.3333, 0.398], ["Si", 0.3333, 0.6667, 0.398], ["Si", 0.3333, 0.1667, 0.398], ["Si", 0.5, 0.5, 0.398], ["Si", 0.6667, 0.8333, 0.398], ["Si", 0.5, 1.0, 0.398], ["Si", 0.6667, 0.3333, 0.398], ["Si", 0.8333, 0.6667, 0.398], ["Si", 0.8333, 0.1667, 0.398], ["C", 0.1667, 0.6667, 0.3835], ["C", 0.3333, 0.0, 0.3835], ["C", 0.1667, 0.1667, 0.3835], ["C", 0.3333, 0.5, 0.3835], ["C", 0.5, 0.8333, 0.3835], ["C", 0.5, 0.3333, 0.3835], ["C", 0.6667, 0.6667, 0.3835], ["C", 0.8333, 0.0, 0.3835], ["C", 0.6667, 0.1667, 0.3835], ["C", 0.8333, 0.5, 0.3835], ["C", 0.0, 0.8333, 0.3835], ["C", 0.0, 0.3333, 0.3835], ["H", 0.1667, 0.6667, 0.3589], ["H", 0.3333, 0.0, 0.3589], ["H", 0.1667, 0.1667, 0.3589], ["H", 0.3333, 0.5, 0.3589], ["H", 0.5, 0.8333, 0.3589], ["H", 0.5, 0.3333, 0.3589], ["H", 0.6667, 0.6667, 0.3589], ["H", 0.8333, 0.0, 0.3589], ["H", 0.6667, 0.1667, 0.3589], ["H", 0.8333, 0.5, 0.3589], ["H", 0.0, 0.8333, 0.3589], ["H", 0.0, 0.3333, 0.3589], ["Si", 0.0026, 0.5015, 0.9983], ["Si", 0.1676, 0.8377, 0.9991], ["Si", 0.0012, 0.0033, 0.9993], ["Si", 0.1654, 0.3351, 0.9999], ["Si", 0.3331, 0.6657, 0.9989], ["Si", 0.3382, 0.1738, 0.9982], ["Si", 0.5001, 0.5031, 0.0008], ["Si", 0.6688, 0.8375, 0.0019], ["Si", 0.498, 0.0021, 0.9992], ["Si", 0.6715, 0.3372, 0.0002], ["Si", 0.8313, 0.6707, 0.9987], ["Si", 0.833, 0.166, 0.0021], ["C", 0.168, 0.6699, 0.0131], ["C", 0.3331, 0.0041, 0.0133], ["C", 0.1696, 0.17, 0.0134], ["C", 0.3327, 0.5011, 0.0145], ["C", 0.4982, 0.8348, 0.0139], ["C", 0.5026, 0.337, 0.0142], ["C", 0.6661, 0.6685, 0.0149], ["C", 0.8357, 0.0016, 0.0158], ["C", 0.6651, 0.1668, 0.0146], ["C", 0.8376, 0.5054, 0.0134], ["C", 0.0006, 0.835, 0.0137], ["C", 0.9998, 0.3354, 0.0146], ["Si", 0.1667, 0.6672, 0.0571], ["Si", 0.3331, 0.0008, 0.0573], ["Si", 0.1674, 0.1672, 0.0572], ["Si", 0.3332, 0.5002, 0.0577], ["Si", 0.4992, 0.8335, 0.0575], ["Si", 0.5001, 0.3337, 0.0576], ["Si", 0.6667, 0.6667, 0.058], ["Si", 0.8341, 0.0002, 0.0584], ["Si", 0.6659, 0.1664, 0.0579], ["Si", 0.8345, 0.5014, 0.0572], ["Si", 0.0001, 0.8334, 0.0573], ["Si", 0.0002, 0.334, 0.0578], ["C", 0.1667, 0.5, 0.0721], ["C", 0.3333, 0.8333, 0.0721], ["C", 0.1667, 1.0, 0.0721], ["C", 0.3333, 0.3333, 0.0721], ["C", 0.5, 0.6667, 0.0721], ["C", 0.5, 0.1667, 0.0721], ["C", 0.6667, 0.5, 0.0721], ["C", 0.8333, 0.8333, 0.0721], ["C", 0.6667, 1.0, 0.0721], ["C", 0.8333, 0.3333, 0.0721], ["C", 0.0, 0.6667, 0.0721], ["C", 0.0, 0.1667, 0.0721], ["Si", 0.1667, 0.5, 0.1156], ["Si", 0.3333, 0.8333, 0.1156], ["Si", 0.1667, 1.0, 0.1156], ["Si", 0.3333, 0.3333, 0.1156], ["Si", 0.5, 0.6667, 0.1156], ["Si", 0.5, 0.1667, 0.1156], ["Si", 0.6667, 0.5, 0.1156], ["Si", 0.8333, 0.8333, 0.1156], ["Si", 0.6667, 1.0, 0.1156], ["Si", 0.8333, 0.3333, 0.1156], ["Si", 0.0, 0.6667, 0.1156], ["Si", 0.0, 0.1667, 0.1156], ["C", 0.1667, 0.6667, 0.1301], ["C", 0.3333, 0.0, 0.1301], ["C", 0.1667, 0.1667, 0.1301], ["C", 0.3333, 0.5, 0.1301], ["C", 0.5, 0.8333, 0.1301], ["C", 0.5, 0.3333, 0.1301], ["C", 0.6667, 0.6667, 0.1301], ["C", 0.8333, 0.0, 0.1301], ["C", 0.6667, 0.1667, 0.1301], ["C", 0.8333, 0.5, 0.1301], ["C", 0.0, 0.8333, 0.1301], ["C", 0.0, 0.3333, 0.1301], ["Si", 0.1667, 0.6667, 0.1734], ["Si", 0.3333, 0.0, 0.1734], ["Si", 0.1667, 0.1667, 0.1734], ["Si", 0.3333, 0.5, 0.1734], ["Si", 0.5, 0.8333, 0.1734], ["Si", 0.5, 0.3333, 0.1734], ["Si", 0.6667, 0.6667, 0.1734], ["Si", 0.8333, 0.0, 0.1734], ["Si", 0.6667, 0.1667, 0.1734], ["Si", 0.8333, 0.5, 0.1734], ["Si", 0.0, 0.8333, 0.1734], ["Si", 0.0, 0.3333, 0.1734], ["C", 1.0, 0.5, 0.1878], ["C", 0.1667, 0.8333, 0.1878], ["C", 0.0, 0.0, 0.1878], ["C", 0.1667, 0.3333, 0.1878], ["C", 0.3333, 0.6667, 0.1878], ["C", 0.3333, 0.1667, 0.1878], ["C", 0.5, 0.5, 0.1878], ["C", 0.6667, 0.8333, 0.1878], ["C", 0.5, 1.0, 0.1878], ["C", 0.6667, 0.3333, 0.1878], ["C", 0.8333, 0.6667, 0.1878], ["C", 0.8333, 0.1667, 0.1878], ["Si", 1.0, 0.5, 0.2312], ["Si", 0.1667, 0.8333, 0.2312], ["Si", 0.0, 0.0, 0.2312], ["Si", 0.1667, 0.3333, 0.2312], ["Si", 0.3333, 0.6667, 0.2312], ["Si", 0.3333, 0.1667, 0.2312], ["Si", 0.5, 0.5, 0.2312], ["Si", 0.6667, 0.8333, 0.2312], ["Si", 0.5, 1.0, 0.2312], ["Si", 0.6667, 0.3333, 0.2312], ["Si", 0.8333, 0.6667, 0.2312], ["Si", 0.8333, 0.1667, 0.2312], ["C", 0.1667, 0.6667, 0.2457], ["C", 0.3333, 0.0, 0.2457], ["C", 0.1667, 0.1667, 0.2457], ["C", 0.3333, 0.5, 0.2457], ["C", 0.5, 0.8333, 0.2457], ["C", 0.5, 0.3333, 0.2457], ["C", 0.6667, 0.6667, 0.2457], ["C", 0.8333, 0.0, 0.2457], ["C", 0.6667, 0.1667, 0.2457], ["C", 0.8333, 0.5, 0.2457], ["C", 0.0, 0.8333, 0.2457], ["C", 0.0, 0.3333, 0.2457], ["H", 0.1667, 0.6667, 0.2703], ["H", 0.3333, 0.0, 0.2703], ["H", 0.1667, 0.1667, 0.2703], ["H", 0.3333, 0.5, 0.2703], ["H", 0.5, 0.8333, 0.2703], ["H", 0.5, 0.3333, 0.2703], ["H", 0.6667, 0.6667, 0.2703], ["H", 0.8333, 0.0, 0.2703], ["H", 0.6667, 0.1667, 0.2703], ["H", 0.8333, 0.5, 0.2703], ["H", 0.0, 0.8333, 0.2703], ["H", 0.0, 0.3333, 0.2703], ["Sc", 0.9247, 0.1419, 0.8207], ["O", 0.8318, 0.6664, 0.6665], ["O", 0.3768, 0.8706, 0.8346], ["O", 0.1528, 0.8364, 0.6682], ["O", 0.3603, 0.1872, 0.96], ["Sc", 0.6288, 0.9462, 0.7011], ["Sc", 0.4475, 0.2453, 0.8257], ["O", 0.8197, 0.6847, 0.9614], ["O", 0.9985, 0.6772, 0.9121], ["O", 0.8321, 0.9082, 0.8154], ["O", 0.4979, 0.4984, 0.9063], ["O", 0.8195, 0.8005, 0.906], ["Sc", 0.9682, 0.2973, 0.9339], ["O", 0.5195, 0.1938, 0.9078], ["O", 0.8587, 0.4901, 0.7268], ["Sc", 0.0883, 0.4508, 0.8663], ["Sc", 0.6282, 0.7438, 0.8103], ["O", 0.2986, 0.1106, 0.8527], ["O", 0.4455, 0.9735, 0.7486], ["O", 0.6102, 0.728, 0.8558], ["O", 0.1317, 0.3133, 0.9035], ["O", 0.1028, 0.6351, 0.8436], ["Sc", 0.648, 0.6978, 0.9327], ["Sc", 0.1235, 0.2874, 0.7569], ["O", 0.3135, 0.5633, 0.8451], ["Sc", 0.9844, 0.1515, 0.6941], ["O", 0.1477, 0.63, 0.7225], ["O", 0.6671, 0.3377, 0.6675], ["O", 0.9407, 0.4387, 0.9013], ["O", 0.3231, 0.6506, 0.6668], ["O", 0.1227, 0.1284, 0.724], ["Sc", 0.9894, 0.8533, 0.9338], ["Sc", 0.9657, 0.6705, 0.8158], ["Sc", 0.6661, 0.6754, 0.6943], ["O", 0.8379, 0.7321, 0.7233], ["Sc", 0.2235, 0.8998, 0.8601], ["O", 0.8861, 0.3068, 0.8473], ["Sc", 0.7524, 0.5764, 0.7556], ["O", 0.2531, 0.5894, 0.902], ["O", 0.8281, 0.1694, 0.6684], ["B", 0.8949, 0.5403, 0.9063], ["O", 0.4102, 0.1508, 0.7209], ["B", 0.5004, 0.1009, 0.73], ["O", 0.7803, 0.1548, 0.908], ["O", 0.5991, 0.5896, 0.7822], ["B", 0.3076, 0.4318, 0.8402], ["O", 0.6734, 0.8474, 0.9645], ["O", 0.8442, 0.4905, 0.7879], ["Sc", 0.1912, 0.5, 0.6947], ["B", 0.9681, 0.9178, 0.8033], ["Sc", 0.5153, 0.9815, 0.7967], ["O", 0.4925, 0.0006, 0.961], ["Sc", 0.7606, 0.2943, 0.8102], ["O", 0.544, 0.7458, 0.7211], ["Sc", 0.0036, 0.4805, 0.7578], ["O", 0.1559, 0.9958, 0.9037], ["O", 0.541, 0.1832, 0.7953], ["O", 0.0166, 0.4975, 0.9603], ["O", 0.3362, 0.1883, 0.6658], ["O", 0.8296, 0.1558, 0.9648], ["Sc", 0.4258, 0.7549, 0.8776], ["O", 0.3239, 0.6505, 0.961], ["Sc", 0.3466, 0.0296, 0.9283], ["Sc", 0.1795, 0.6804, 0.9329], ["Sc", 0.9589, 0.9332, 0.7433], ["O", 0.6758, 0.8383, 0.6667], ["Sc", 0.9832, 0.6756, 0.6977], ["O", 0.0115, 0.3307, 0.7231], ["Sc", 0.2013, 0.0242, 0.6933], ["O", 0.9554, 0.0661, 0.8628], ["O", 0.1734, 0.8447, 0.9601], ["O", 0.4717, 0.7662, 0.7886], ["Sc", 0.4252, 0.346, 0.7012], ["O", 0.9245, 0.7966, 0.7816], ["O", 0.8053, 0.6475, 0.8447], ["O", 0.5795, 0.4997, 0.7263], ["O", 0.1515, 0.3266, 0.6666], ["O", 0.0452, 0.8889, 0.8299], ["O", 0.7465, 0.4817, 0.9028], ["O", 0.507, 0.5031, 0.6671], ["Sc", 0.1494, 0.1588, 0.8778], ["O", 0.0229, 0.0124, 0.6672], ["Sc", 0.2664, 0.6571, 0.8088], ["O", 0.9928, 0.4991, 0.6691], ["Sc", 0.799, 0.322, 0.6962], ["O", 0.5091, 0.9833, 0.6691], ["O", 0.9581, 0.2985, 0.785], ["Sc", 0.8467, 0.8482, 0.8613], ["O", 0.7106, 0.0766, 0.8122], ["O", 0.1708, 0.3136, 0.8408], ["O", 0.1342, 0.6943, 0.782], ["O", 0.5604, 0.8142, 0.9116], ["O", 0.4317, 0.4248, 0.8376], ["Sc", 0.6564, 0.9984, 0.9368], ["Sc", 0.2381, 0.8098, 0.7451], ["O", 0.6361, 0.338, 0.8473], ["Sc", 0.6225, 0.5241, 0.8662], ["O", 0.8305, 0.9993, 0.7213], ["Sc", 0.3108, 0.473, 0.9309], ["O", 0.3015, 0.421, 0.7237], ["O", 0.3169, 0.8614, 0.8991], ["O", 0.6422, 0.1533, 0.7215], ["O", 0.1595, 0.3395, 0.9622], ["O", 0.1116, 0.8695, 0.7265], ["O", 0.6805, 0.344, 0.9633], ["Sc", 0.4487, 0.5878, 0.7518], ["O", 0.0019, 0.0018, 0.9624], ["Sc", 0.5498, 0.3585, 0.9352], ["Sc", 0.727, 0.2785, 0.8841], ["O", 0.4979, 0.5065, 0.9625], ["O", 0.0383, 0.0623, 0.7873], ["O", 0.2407, 0.4952, 0.7764]]}, "structure_after_r2scan": {"lattice_angstrom": [[9.228, 5.328, 0.0], [-9.228, 5.328, 0.0], [0.0, 0.0, 43.553]], "sites_fractional": [["Si", 0.9971, 0.4992, 0.6302], ["Si", 0.164, 0.8319, 0.6299], ["Si", 0.002, 0.9993, 0.629], ["Si", 0.1632, 0.3306, 0.6287], ["Si", 0.3316, 0.6639, 0.6298], ["Si", 0.3338, 0.1701, 0.6282], ["Si", 0.4984, 0.4989, 0.6291], ["Si", 0.6658, 0.8332, 0.629], ["Si", 0.4991, 0.9952, 0.632], ["Si", 0.6641, 0.3324, 0.6299], ["Si", 0.8313, 0.665, 0.6287], ["Si", 0.8292, 0.1659, 0.6295], ["C", 0.1647, 0.6658, 0.6157], ["C", 0.333, 0.9995, 0.6165], ["C", 0.1657, 0.1662, 0.6141], ["C", 0.3312, 0.4972, 0.615], ["C", 0.4984, 0.831, 0.6152], ["C", 0.5004, 0.3343, 0.6146], ["C", 0.6652, 0.6661, 0.6149], ["C", 0.834, 0.0009, 0.6156], ["C", 0.6632, 0.1646, 0.6157], ["C", 0.8318, 0.4986, 0.6151], ["C", 0.9984, 0.832, 0.6147], ["C", 0.9969, 0.3327, 0.6153], ["Si", 0.166, 0.6664, 0.5719], ["Si", 0.3336, 0.9996, 0.5722], ["Si", 0.1664, 0.1666, 0.5712], ["Si", 0.3331, 0.4994, 0.5716], ["Si", 0.4995, 0.8329, 0.5719], ["Si", 0.5003, 0.3336, 0.5714], ["Si", 0.6661, 0.6664, 0.5715], ["Si", 0.8336, 0.0004, 0.5717], ["Si", 0.6658, 0.166, 0.572], ["Si", 0.8332, 0.4995, 0.5717], ["Si", 0.9998, 0.8331, 0.5715], ["Si", 0.9991, 0.3334, 0.5717], ["C", 0.1667, 0.5, 0.5571], ["C", 0.3333, 0.8333, 0.5571], ["C", 0.1667, 1.0, 0.5571], ["C", 0.3333, 0.3333, 0.5571], ["C", 0.5, 0.6667, 0.5571], ["C", 0.5, 0.1667, 0.5571], ["C", 0.6667, 0.5, 0.5571], ["C", 0.8333, 0.8333, 0.5571], ["C", 0.6667, 1.0, 0.5571], ["C", 0.8333, 0.3333, 0.5571], ["C", 0.0, 0.6667, 0.5571], ["C", 0.0, 0.1667, 0.5571], ["Si", 0.1667, 0.5, 0.5136], ["Si", 0.3333, 0.8333, 0.5136], ["Si", 0.1667, 1.0, 0.5136], ["Si", 0.3333, 0.3333, 0.5136], ["Si", 0.5, 0.6667, 0.5136], ["Si", 0.5, 0.1667, 0.5136], ["Si", 0.6667, 0.5, 0.5136], ["Si", 0.8333, 0.8333, 0.5136], ["Si", 0.6667, 1.0, 0.5136], ["Si", 0.8333, 0.3333, 0.5136], ["Si", 0.0, 0.6667, 0.5136], ["Si", 0.0, 0.1667, 0.5136], ["C", 0.1667, 0.6667, 0.4991], ["C", 0.3333, 0.0, 0.4991], ["C", 0.1667, 0.1667, 0.4991], ["C", 0.3333, 0.5, 0.4991], ["C", 0.5, 0.8333, 0.4991], ["C", 0.5, 0.3333, 0.4991], ["C", 0.6667, 0.6667, 0.4991], ["C", 0.8333, 0.0, 0.4991], ["C", 0.6667, 0.1667, 0.4991], ["C", 0.8333, 0.5, 0.4991], ["C", 0.0, 0.8333, 0.4991], ["C", 0.0, 0.3333, 0.4991], ["Si", 0.1667, 0.6667, 0.4558], ["Si", 0.3333, 0.0, 0.4558], ["Si", 0.1667, 0.1667, 0.4558], ["Si", 0.3333, 0.5, 0.4558], ["Si", 0.5, 0.8333, 0.4558], ["Si", 0.5, 0.3333, 0.4558], ["Si", 0.6667, 0.6667, 0.4558], ["Si", 0.8333, 0.0, 0.4558], ["Si", 0.6667, 0.1667, 0.4558], ["Si", 0.8333, 0.5, 0.4558], ["Si", 0.0, 0.8333, 0.4558], ["Si", 0.0, 0.3333, 0.4558], ["C", 1.0, 0.5, 0.4414], ["C", 0.1667, 0.8333, 0.4414], ["C", 0.0, 0.0, 0.4414], ["C", 0.1667, 0.3333, 0.4414], ["C", 0.3333, 0.6667, 0.4414], ["C", 0.3333, 0.1667, 0.4414], ["C", 0.5, 0.5, 0.4414], ["C", 0.6667, 0.8333, 0.4414], ["C", 0.5, 1.0, 0.4414], ["C", 0.6667, 0.3333, 0.4414], ["C", 0.8333, 0.6667, 0.4414], ["C", 0.8333, 0.1667, 0.4414], ["Si", 1.0, 0.5, 0.398], ["Si", 0.1667, 0.8333, 0.398], ["Si", 0.0, 0.0, 0.398], ["Si", 0.1667, 0.3333, 0.398], ["Si", 0.3333, 0.6667, 0.398], ["Si", 0.3333, 0.1667, 0.398], ["Si", 0.5, 0.5, 0.398], ["Si", 0.6667, 0.8333, 0.398], ["Si", 0.5, 1.0, 0.398], ["Si", 0.6667, 0.3333, 0.398], ["Si", 0.8333, 0.6667, 0.398], ["Si", 0.8333, 0.1667, 0.398], ["C", 0.1667, 0.6667, 0.3835], ["C", 0.3333, 0.0, 0.3835], ["C", 0.1667, 0.1667, 0.3835], ["C", 0.3333, 0.5, 0.3835], ["C", 0.5, 0.8333, 0.3835], ["C", 0.5, 0.3333, 0.3835], ["C", 0.6667, 0.6667, 0.3835], ["C", 0.8333, 0.0, 0.3835], ["C", 0.6667, 0.1667, 0.3835], ["C", 0.8333, 0.5, 0.3835], ["C", 0.0, 0.8333, 0.3835], ["C", 0.0, 0.3333, 0.3835], ["H", 0.1667, 0.6667, 0.3589], ["H", 0.3333, 0.0, 0.3589], ["H", 0.1667, 0.1667, 0.3589], ["H", 0.3333, 0.5, 0.3589], ["H", 0.5, 0.8333, 0.3589], ["H", 0.5, 0.3333, 0.3589], ["H", 0.6667, 0.6667, 0.3589], ["H", 0.8333, 0.0, 0.3589], ["H", 0.6667, 0.1667, 0.3589], ["H", 0.8333, 0.5, 0.3589], ["H", 0.0, 0.8333, 0.3589], ["H", 0.0, 0.3333, 0.3589], ["Si", 0.0022, 0.4989, 0.9982], ["Si", 0.168, 0.8353, 0.9991], ["Si", 0.0015, 0.0012, 0.9991], ["Si", 0.1653, 0.3325, 1.0], ["Si", 0.3339, 0.6638, 0.9989], ["Si", 0.3383, 0.1714, 0.9982], ["Si", 0.5002, 0.5009, 0.0008], ["Si", 0.6693, 0.8357, 0.0019], ["Si", 0.4986, 0.9998, 0.9993], ["Si", 0.6718, 0.3351, 0.0003], ["Si", 0.8313, 0.6682, 0.9988], ["Si", 0.8328, 0.1637, 0.0021], ["C", 0.1682, 0.6678, 0.0129], ["C", 0.3335, 0.0021, 0.0132], ["C", 0.1697, 0.168, 0.0132], ["C", 0.3327, 0.499, 0.0143], ["C", 0.499, 0.833, 0.0138], ["C", 0.5029, 0.3351, 0.0141], ["C", 0.6663, 0.6669, 0.0148], ["C", 0.8361, 1.0, 0.0156], ["C", 0.6655, 0.1652, 0.0146], ["C", 0.8376, 0.5034, 0.0133], ["C", 0.0009, 0.8332, 0.0135], ["C", 0.9997, 0.3333, 0.0145], ["Si", 0.1666, 0.6668, 0.0571], ["Si", 0.3332, 0.0005, 0.0573], ["Si", 0.1674, 0.1668, 0.0572], ["Si", 0.3331, 0.4998, 0.0577], ["Si", 0.4992, 0.8331, 0.0575], ["Si", 0.5001, 0.3334, 0.0576], ["Si", 0.6667, 0.6664, 0.058], ["Si", 0.8342, 0.9999, 0.0583], ["Si", 0.6659, 0.166, 0.0578], ["Si", 0.8346, 0.5011, 0.0572], ["Si", 0.0001, 0.833, 0.0572], ["Si", 1.0, 0.3336, 0.0578], ["C", 0.1667, 0.5, 0.0721], ["C", 0.3333, 0.8333, 0.0721], ["C", 0.1667, 1.0, 0.0721], ["C", 0.3333, 0.3333, 0.0721], ["C", 0.5, 0.6667, 0.0721], ["C", 0.5, 0.1667, 0.0721], ["C", 0.6667, 0.5, 0.0721], ["C", 0.8333, 0.8333, 0.0721], ["C", 0.6667, 1.0, 0.0721], ["C", 0.8333, 0.3333, 0.0721], ["C", 0.0, 0.6667, 0.0721], ["C", 0.0, 0.1667, 0.0721], ["Si", 0.1667, 0.5, 0.1156], ["Si", 0.3333, 0.8333, 0.1156], ["Si", 0.1667, 1.0, 0.1156], ["Si", 0.3333, 0.3333, 0.1156], ["Si", 0.5, 0.6667, 0.1156], ["Si", 0.5, 0.1667, 0.1156], ["Si", 0.6667, 0.5, 0.1156], ["Si", 0.8333, 0.8333, 0.1156], ["Si", 0.6667, 1.0, 0.1156], ["Si", 0.8333, 0.3333, 0.1156], ["Si", 0.0, 0.6667, 0.1156], ["Si", 0.0, 0.1667, 0.1156], ["C", 0.1667, 0.6667, 0.1301], ["C", 0.3333, 0.0, 0.1301], ["C", 0.1667, 0.1667, 0.1301], ["C", 0.3333, 0.5, 0.1301], ["C", 0.5, 0.8333, 0.1301], ["C", 0.5, 0.3333, 0.1301], ["C", 0.6667, 0.6667, 0.1301], ["C", 0.8333, 0.0, 0.1301], ["C", 0.6667, 0.1667, 0.1301], ["C", 0.8333, 0.5, 0.1301], ["C", 0.0, 0.8333, 0.1301], ["C", 0.0, 0.3333, 0.1301], ["Si", 0.1667, 0.6667, 0.1734], ["Si", 0.3333, 0.0, 0.1734], ["Si", 0.1667, 0.1667, 0.1734], ["Si", 0.3333, 0.5, 0.1734], ["Si", 0.5, 0.8333, 0.1734], ["Si", 0.5, 0.3333, 0.1734], ["Si", 0.6667, 0.6667, 0.1734], ["Si", 0.8333, 0.0, 0.1734], ["Si", 0.6667, 0.1667, 0.1734], ["Si", 0.8333, 0.5, 0.1734], ["Si", 0.0, 0.8333, 0.1734], ["Si", 0.0, 0.3333, 0.1734], ["C", 1.0, 0.5, 0.1878], ["C", 0.1667, 0.8333, 0.1878], ["C", 0.0, 0.0, 0.1878], ["C", 0.1667, 0.3333, 0.1878], ["C", 0.3333, 0.6667, 0.1878], ["C", 0.3333, 0.1667, 0.1878], ["C", 0.5, 0.5, 0.1878], ["C", 0.6667, 0.8333, 0.1878], ["C", 0.5, 1.0, 0.1878], ["C", 0.6667, 0.3333, 0.1878], ["C", 0.8333, 0.6667, 0.1878], ["C", 0.8333, 0.1667, 0.1878], ["Si", 1.0, 0.5, 0.2312], ["Si", 0.1667, 0.8333, 0.2312], ["Si", 0.0, 0.0, 0.2312], ["Si", 0.1667, 0.3333, 0.2312], ["Si", 0.3333, 0.6667, 0.2312], ["Si", 0.3333, 0.1667, 0.2312], ["Si", 0.5, 0.5, 0.2312], ["Si", 0.6667, 0.8333, 0.2312], ["Si", 0.5, 1.0, 0.2312], ["Si", 0.6667, 0.3333, 0.2312], ["Si", 0.8333, 0.6667, 0.2312], ["Si", 0.8333, 0.1667, 0.2312], ["C", 0.1667, 0.6667, 0.2457], ["C", 0.3333, 0.0, 0.2457], ["C", 0.1667, 0.1667, 0.2457], ["C", 0.3333, 0.5, 0.2457], ["C", 0.5, 0.8333, 0.2457], ["C", 0.5, 0.3333, 0.2457], ["C", 0.6667, 0.6667, 0.2457], ["C", 0.8333, 0.0, 0.2457], ["C", 0.6667, 0.1667, 0.2457], ["C", 0.8333, 0.5, 0.2457], ["C", 0.0, 0.8333, 0.2457], ["C", 0.0, 0.3333, 0.2457], ["H", 0.1667, 0.6667, 0.2703], ["H", 0.3333, 0.0, 0.2703], ["H", 0.1667, 0.1667, 0.2703], ["H", 0.3333, 0.5, 0.2703], ["H", 0.5, 0.8333, 0.2703], ["H", 0.5, 0.3333, 0.2703], ["H", 0.6667, 0.6667, 0.2703], ["H", 0.8333, 0.0, 0.2703], ["H", 0.6667, 0.1667, 0.2703], ["H", 0.8333, 0.5, 0.2703], ["H", 0.0, 0.8333, 0.2703], ["H", 0.0, 0.3333, 0.2703], ["Sc", 0.9216, 0.1298, 0.8203], ["O", 0.8294, 0.6637, 0.6665], ["O", 0.3733, 0.8625, 0.8347], ["O", 0.1504, 0.8326, 0.6679], ["O", 0.3602, 0.1829, 0.9599], ["Sc", 0.6232, 0.9408, 0.7008], ["Sc", 0.4496, 0.2381, 0.8256], ["O", 0.8198, 0.6799, 0.9613], ["O", 0.0003, 0.6715, 0.9113], ["O", 0.8306, 0.8963, 0.8155], ["O", 0.4973, 0.4917, 0.9062], ["O", 0.8203, 0.7955, 0.9062], ["Sc", 0.9681, 0.2922, 0.9343], ["O", 0.5194, 0.1867, 0.9079], ["O", 0.8571, 0.4867, 0.7266], ["Sc", 0.0865, 0.4387, 0.8664], ["Sc", 0.6224, 0.741, 0.8104], ["O", 0.2985, 0.1041, 0.8522], ["O", 0.4404, 0.9671, 0.7482], ["O", 0.6108, 0.7174, 0.8558], ["O", 0.1309, 0.3063, 0.9033], ["O", 0.0974, 0.6167, 0.8428], ["Sc", 0.6493, 0.6928, 0.9332], ["Sc", 0.1192, 0.2813, 0.7559], ["O", 0.3149, 0.556, 0.8447], ["Sc", 0.9804, 0.1458, 0.6935], ["O", 0.1452, 0.625, 0.7226], ["O", 0.6651, 0.3352, 0.6675], ["O", 0.9399, 0.4313, 0.901], ["O", 0.321, 0.6477, 0.6667], ["O", 0.1179, 0.1228, 0.7239], ["Sc", 0.9897, 0.847, 0.9341], ["Sc", 0.9629, 0.6604, 0.816], ["Sc", 0.6631, 0.6715, 0.6939], ["O", 0.8332, 0.7268, 0.7235], ["Sc", 0.2238, 0.8965, 0.8607], ["O", 0.8837, 0.2932, 0.8473], ["Sc", 0.7494, 0.5709, 0.7556], ["O", 0.2519, 0.5822, 0.9021], ["O", 0.8259, 0.1667, 0.6682], ["B", 0.8958, 0.5343, 0.9061], ["O", 0.4073, 0.147, 0.7212], ["B", 0.4971, 0.0965, 0.7301], ["O", 0.7817, 0.1486, 0.9078], ["O", 0.5992, 0.5905, 0.7822], ["B", 0.3079, 0.4242, 0.8398], ["O", 0.6733, 0.8434, 0.9644], ["O", 0.8402, 0.4808, 0.7879], ["Sc", 0.1888, 0.4964, 0.6942], ["B", 0.9673, 0.9077, 0.8033], ["Sc", 0.5103, 0.9724, 0.7964], ["O", 0.4929, 0.9957, 0.961], ["Sc", 0.7603, 0.283, 0.8097], ["O", 0.54, 0.7404, 0.721], ["Sc", 0.9999, 0.4736, 0.7576], ["O", 0.157, 0.9876, 0.9031], ["O", 0.5415, 0.1755, 0.795], ["O", 0.0166, 0.4937, 0.9601], ["O", 0.3327, 0.1844, 0.6658], ["O", 0.8279, 0.1522, 0.9647], ["Sc", 0.4232, 0.7465, 0.878], ["O", 0.3254, 0.6476, 0.9609], ["Sc", 0.3475, 0.0239, 0.9291], ["Sc", 0.1807, 0.6756, 0.9333], ["Sc", 0.9548, 0.9271, 0.7433], ["O", 0.673, 0.835, 0.6667], ["Sc", 0.9798, 0.6709, 0.697], ["O", 0.0076, 0.3257, 0.7228], ["Sc", 0.1976, 0.0192, 0.6927], ["O", 0.9573, 0.0567, 0.8622], ["O", 0.1735, 0.8403, 0.96], ["O", 0.4646, 0.7582, 0.7879], ["Sc", 0.4236, 0.3418, 0.7008], ["O", 0.925, 0.7883, 0.7814], ["O", 0.8071, 0.6373, 0.8459], ["O", 0.5766, 0.4954, 0.7265], ["O", 0.1483, 0.3225, 0.6665], ["O", 0.0445, 0.8788, 0.8299], ["O", 0.7472, 0.4756, 0.903], ["O", 0.5042, 0.4999, 0.6672], ["Sc", 0.1498, 0.152, 0.8778], ["O", 0.0206, 0.0086, 0.667], ["Sc", 0.2612, 0.6479, 0.8088], ["O", 0.991, 0.4964, 0.6689], ["Sc", 0.7955, 0.317, 0.6958], ["O", 0.5063, 0.9819, 0.669], ["O", 0.9514, 0.2878, 0.7847], ["Sc", 0.8456, 0.838, 0.8614], ["O", 0.706, 0.0615, 0.8117], ["O", 0.1705, 0.3065, 0.8407], ["O", 0.1297, 0.6865, 0.782], ["O", 0.5598, 0.8075, 0.9114], ["O", 0.4314, 0.4159, 0.8372], ["Sc", 0.6563, 0.9929, 0.937], ["Sc", 0.2315, 0.8038, 0.7453], ["O", 0.6361, 0.3283, 0.8475], ["Sc", 0.621, 0.5154, 0.8663], ["O", 0.8264, 0.9934, 0.721], ["Sc", 0.3113, 0.4681, 0.9314], ["O", 0.2985, 0.4155, 0.7236], ["O", 0.318, 0.8551, 0.8992], ["O", 0.639, 0.1492, 0.7217], ["O", 0.1589, 0.3357, 0.9622], ["O", 0.1064, 0.8636, 0.726], ["O", 0.6809, 0.3397, 0.9633], ["Sc", 0.4457, 0.5836, 0.7516], ["O", 0.0027, 0.998, 0.962], ["Sc", 0.5501, 0.3523, 0.9354], ["Sc", 0.7278, 0.2718, 0.8842], ["O", 0.4979, 0.5024, 0.9625], ["O", 0.0365, 0.0534, 0.7875], ["O", 0.2328, 0.488, 0.776]]}, "definitions": "The barrier for holes is the channel's valence edge less the insulator's, and that for electrons is the insulator's conduction edge less the channel's. By our own rule, the glass's valence edge passes over one filled level for every 20 anions, which in oxides usually puts it 0.2 to 0.7 eV under the highest, and with nitrogen can put it further. Its conduction edge passes over up to as many empty levels that are spread over fewer than ten atoms.", "run_times": ["r²SCAN and HSE06 on the channel's crystal (8 atoms): 8 s on 16 vCPUs (Intel Xeon).", "melt, quench and vibrations of the glass with PET-MAD, 6 runs (105 atoms): 1,580 to 1,895 s each on 4 vCPUs (AMD EPYC).", "r²SCAN relaxation of the glass in the DFT code, 6 runs (105 atoms): 182 to 604 s each on 16 vCPUs (AMD EPYC, Intel Xeon).", "levels of the glass in the DFT code, once with HSE06 and twice with dielectric-dependent PBE0, 6 runs (105 atoms): 257 to 541 s each on 16 vCPUs (AMD EPYC, Intel Xeon).", "melt and quench of the insulator on the channel with PET-MAD, 10 runs (280 atoms): 697 to 3,211 s each on 16 vCPUs (AMD EPYC, Intel Xeon).", "r²SCAN relaxation of the stack in the DFT code, 10 runs (376 atoms): 186 to 417 s each on 16 vCPUs (Intel Xeon)."]}